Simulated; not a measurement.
{"formula": "MgMnCr4Se8", "space_group": "F-43m", "property": "electric field gradients and quadrupole couplings", "method": {"name": "r²SCAN", "program": "dft", "known_error": "In our tests on 74 crystals, none a known magnet or with a U, 83 quadrupole couplings lay typically 10% from the measured ones, but small ones can be far off, and in four salts with nearly degenerate d orbitals Fe's Mössbauer splittings were mostly 1.6 to 3 times too large."}, "notes": ["The gradients are for atoms at rest. Vzz is the tensor's principal value of largest size. A coupling is the size of eQVzz/h, for the isotope's tabulated quadrupole moment Q (Stone, IAEA, INDC(NDS)-0833, 2021). A site's number counts its element's sites in the structure's order.", "The gradients are those of the magnetic state, whose order, uneven filling of the orbitals or slight distortion can give a site a gradient or an asymmetry that the structure's symmetry forbids. Where it makes a site's atoms differ, the largest is given. An NQR line leaves out the hyperfine field of that order, which would split it.", "The remaining notes are on the crystal's structure and ground state.", "r²SCAN can choose the wrong magnetic order, or give one to a crystal that really has none."], "caution": "The crystal's structure or ground state is in some doubt; see the notes after the results.", "structure": {"cell": {"a": 10.688}, "sites": [["Mg", "4a", 0, 0, 0], ["Mn", "4c", 0.25, 0.25, 0.25], ["Cr", "16e", 0.6253, 0.6253, 0.6253], ["Se", "16e", 0.3859, 0.3859, 0.3859], ["Se", "16e", 0.8628, 0.8628, 0.8628]], "relaxed_in": "r²SCAN", "starting_structure": "a guess, made by putting other elements into another crystal's structure, and relaxing or resizing it with learned potentials"}, "values": {"sites": {"Mg": {"Vzz_1e21_V_per_m2": 0.0}, "Mn": {"Vzz_1e21_V_per_m2": 0.0}, "Cr": {"Vzz_1e21_V_per_m2": -0.95, "asymmetry": 0.0, "Vzz_axis": "along ⟨111⟩", "isotope": "53Cr", "quadrupole_coupling_size_MHz": 3.43, "highest_NQR_line_MHz": 1.72}, "Se1": {"Vzz_1e21_V_per_m2": 1.86, "asymmetry": 0.0}, "Se2": {"Vzz_1e21_V_per_m2": -1.08, "asymmetry": 0.0}}}, "ground_state": {"method": "r²SCAN", "program": "dft", "energy_above_hull_meV_per_atom": 0, "magnetic_order": "ferromagnetic"}, "notes_on_the_results": {"notes": ["Among the atoms of Cr, Vzz lies along 4 different directions.", "By Löwdin's projections, Cr's d orbitals hold 4.68 electrons, and dxy + dx²−y² − (dxz + dyz)/2 − dz² is −0.01, with z along the axis of Vzz. These counts move charge from anions to cations, so they compare only between sites with like neighbours, and to about 0.03 electron. A positive imbalance makes Vzz more positive, but uneven p orbitals, which aren't counted, often outweigh it.", "The remaining notes are on the crystal's structure and ground state.", "The gap depends on the magnetic order: on the k-points of the final runs in r²SCAN, an order with opposed spins at +14.4 meV per Mn or Cr atom has a gap about 0.4 eV wider than the given order's.", "Without a U, the gap in r²SCAN of a compound with moments on an open d shell can be several times too narrow."]}, "run_times": {"this_property": ["r²SCAN single point with electric field gradients (14 atoms, 128 k-points, spin-polarised): 65 s on 4 vCPUs (AMD EPYC).", "r²SCAN single point (14 atoms, 128 k-points, spin-polarised): 59 s on 4 vCPUs (AMD EPYC).", "Together these used 8.3 vCPU-minutes."]}}